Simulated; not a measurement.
{"formula": "Rb3OCl", "space_group": "Pnma", "property": "effective masses", "method": {"name": "r²SCAN+rVV10 without spin–orbit coupling or phonons, as the bare bands' conductivity masses, averaged over each edge's carriers at 300 K", "program": "The DFT code and BoltzTraP2 26.3.1", "known_error": "We have no test on bands as narrow as its holes', whose masses depend strongly on the functional, and whose real carriers often hop as small polarons, while in our tests the electrons' masses of 12 semiconductors were 8% off HSE06's."}, "notes": ["A carrier's mass is the harmonic mean over directions.", "The distance to the next band is the least at one k-point, among the states within 0.1 eV of the edge.", "Values are capped at 50 mₑ. A heavier mass is only rough, and the interpolation's noise can make it far too light.", "Coordinates of k are in the reciprocal axes of the conventional cell.", "The remaining notes are on the crystal's structure and ground state.", "The gap in r²SCAN+rVV10 is typically 20 to 30% too narrow, by our tests."], "caution": "The crystal's structure or ground state is in some doubt; see the notes after the results.", "values": {"electron_mass_mₑ": 0.4, "electron_masses_by_direction_mₑ": {"along a": 0.39, "along c": 0.4, "along b": 0.4}, "electron_density_of_states_mass_mₑ": 0.39, "effective_density_of_conduction_states_at_300_K_per_cm3": 6.1e+18, "conduction_bottom_at": "Γ", "distance_to_the_next_conduction_band_eV": 0.69, "hole_mass_mₑ": 10, "hole_masses_by_direction_mₑ": {"along b": 3.9, "along a": "over 50", "along c": "over 50"}, "hole_density_of_states_mass_mₑ": 15, "effective_density_of_valence_states_at_300_K_per_cm3": 1.5e+21, "valence_top_at": "zone-boundary point k = (0, 0.5, 0.5)", "distance_to_the_next_valence_band_eV": 0.0}, "structure": {"cell": {"a": 8.578, "b": 4.293, "c": 15.475}, "sites": [["Rb", "4c", 0.0227, 0.25, 0.0972], ["Rb", "4c", 0.1668, 0.25, 0.5031], ["Rb", "4c", 0.3049, 0.25, 0.7887], ["O", "4c", 0.1747, 0.25, 0.9383], ["Cl", "4c", 0.408, 0.25, 0.1741]], "relaxed_in": "r²SCAN+rVV10", "starting_structure": "a calculated one from the Materials Project"}, "ground_state": {"method": "r²SCAN+rVV10", "program": "dft", "energy_above_hull_meV_per_atom": 0, "magnetic_order": "none"}, "notes_on_the_results": {"notes": ["Holes, whose edge lies at the zone-boundary point k = (0, 0.5, 0.5): 3.87 mₑ along b, 54 along a and 67 along c, with a harmonic mean of 10.3. Their density-of-states mass, with all bands and valleys, is 15.1 mₑ. Two bands meet at the edge, to within 5 meV.", "The remaining notes are on the crystal's structure and ground state.", "Learned potentials relaxed some other structures of this formula and put them higher, and DFT didn't calculate them, so one may still be lower."]}, "run_times": {"this_property": ["r²SCAN+rVV10 single point with band energies, 6 runs (20 atoms, 16 k-points): from 11 s (bands at 68 k-points) to 75 s (bands at 320 k-points) on 16 vCPUs (Intel Xeon), summing to 2.9 min.", "r²SCAN+rVV10 single point with band energies (20 atoms, 16 k-points, bands at 1 k-point): 16 s on 4 vCPUs (Intel Xeon).", "BoltzTraP2, band interpolation and Boltzmann transport (20 atoms, 14 bands, 401 irreducible k-points): 8 s on 4 vCPUs (Intel Xeon).", "Together these used 48 vCPU-minutes."]}}